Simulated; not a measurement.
{"formula": "BaAg2GeF8", "space_group": "P2/m", "property": "refractive index and optical absorption", "method": {"name": "r²SCAN by independent particles, moved to HSE06's gap, without excitons, local fields, phonons or spin–orbit coupling", "program": "dft", "known_error": "In our tests on 54 crystals with direct gaps over 1.2 eV, it missed the refractive index measured below the gap by 3% on average, while Abbe numbers were about a quarter too high, and absorption near the edge was often only half the measured."}, "notes": ["The onsets share the error of HSE06's gap. In our tests on 80 compounds of Cu or Ag, HSE06 missed the measured gap by 0.35 eV on average, and was usually too narrow.", "The remaining notes are on the crystal's structure and ground state.", "r²SCAN puts Cu's and Ag's filled d levels too high, so such a compound's gap is typically 1 to 2 eV too narrow, and can close."], "structure": {"cell": {"a": 4.515, "b": 7.546, "c": 5.459, "beta": 98.75}, "sites": [["Ag", "2i", 0, 0.2561, 0], ["Ba", "1g", 0.5, 0, 0.5], ["Ge", "1h", 0.5, 0.5, 0.5], ["F", "2m", 0.0435, 0, 0.7584], ["F", "2n", 0.1518, 0.5, 0.2909], ["F", "4o", 0.375, 0.3253, 0.6883]], "relaxed_in": "r²SCAN", "starting_structure": "a calculated one from the Alexandria database"}, "values": {"refractive_index_at_long_wavelengths": 1.55, "electronic_permittivity": 2.4, "refractive_index_at_589_nm": 1.56, "refractive_index_at_589_nm_by_polarisation": {"at 26° from c": 1.55, "along b": 1.56, "at 34° from a": 1.57}, "birefringence_at_long_wavelengths": 0.02, "birefringence_at_589_nm": 0.02, "abbe_number": 64, "onset_of_direct_absorption_at_1_per_μm_eV": 5.29, "onset_above_band_gap_eV": 1.46, "onset_of_direct_absorption_at_10_per_μm_eV": 7.3, "direct_absorption_at_589_nm_per_μm": 0, "efficiency_of_an_ideal_solar_cell_0.5_μm_thick_by_direct_absorption_percent": 0.0}, "ground_state": {"method": "r²SCAN", "program": "dft", "energy_above_hull_meV_per_atom": 87, "magnetic_order": "none"}, "notes_on_the_results": {"notes": ["Every transition is moved up by 1.49 eV, which makes the least direct gap 3.83 eV, as in HSE06. That is also its band gap.", "The transition across r²SCAN's least direct gap, at Γ, is forbidden or nearly so: its Kane energy 2|p|²/m is under 0.01 eV. No transition at that point up to 3.0 eV higher has a mean Kane energy of 1 eV.", "Direct absorption that is under 1 per μm, but can still matter in a thick piece, begins at the least direct gap of 3.83 eV.", "Some polarisation reaches 1 per μm at 4.93 eV, and at 5.99 eV all of them do, a spread of 1.05 eV. The first polarisation lies at 10° from c and the last along b, 90° apart."]}, "run_times": {"this_property": ["HSE06 single point with band energies (12 atoms, 48 k-points, bands at 4 k-points): 20 s on 16 vCPUs (AMD EPYC).", "r²SCAN single point with independent-particle optics, 2 runs (12 atoms, 90 k-points): 17 s (1 k-point for the optics, 24 empty bands) and 6.8 min (44 empty bands) on 4 vCPUs.", "Together these used 34 vCPU-minutes."]}}